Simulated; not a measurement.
{"fragment": "Si2H6", "formula": "Si2H6", "covered_by": "CO*, 12 in the cell, or 9.6 a nm²", "face": "tetragonal WSi₂(112)", "about": "Part of a network of reactions for the thermal atomic layer deposition of WSi2 on itself. The slab was cut from the crystal at rev-vdW-DF2's lattice (a = 3.226, c = 7.858 Å), and is 8.4 Å thick, with its lowest 57% of atoms held and Si outermost. In rev-vdW-DF2 it had the lowest surface energy of 19 endings of 9 low-index faces that aren't polar, each in its smallest cell, at chemical potentials midway between those of the film's equilibria with its two neighbouring solids. In rev-vdW-DF2's tests of this slab with Cl, CO and an adatom, a finer k-mesh than the energies' moved an energy of adsorption by up to 0.005 eV (0.3%), a wider cell (where the site was the same) by 0.04 eV (2.4%), and more held layers by 0.09 eV (5.5%), where the percentages are of those energies' mean size. Its outer atoms shift off their symmetric places, in patterns that lie within 0.02 eV a cell of one another. The film is taken to be this form of the crystal, though it may grow in another, or be amorphous.", "method": "Plane-wave PAW DFT in our DFT code. rev-vdW-DF2 made the structures and vibrations, from starts that learned potentials proposed, and r²SCAN+rVV10, optB88-vdW and RPBE are single points on those structures. optB88-vdW is close kin to rev-vdW-DF2, so their agreement shows little. RPBE has no dispersion, so it binds large fragments too weakly, to the slab and to each other. A star marks what is adsorbed. Energies are electronic, with no zero-point energy unless they say so. PET-MAD ran with D3 dispersion. The slab is W24Si60, with its lowest 48 atoms held, in a cell of 1.24 nm² by 30 Å, with a dipole correction. Its k-mesh is 2×2 shifted for structures and 3×3 for energies, which are extrapolated from a Gaussian smearing of 0.2 eV. Each energy had a search for lower electronic states. rev-vdW-DF2's also tested for a magnet, and the other methods have spin only where it found one. In a bond or a structure the slab's atoms are marked (s) and the layer's (l), and z is from the slab's highest atom under the layer alone. Atoms count as bonded within 1.22 times the sum of their covalent radii plus 0.1 Å, and hollows of different stacking aren't told apart. Wavenumbers are with the slab held still, so by the reduced mass the stretch of a bond to one of its atoms is too low, by up to about half where that atom is much the lighter. The layer is held still too, so the stretch of a heavy atom's bond to one of its light atoms can be several times too low. The layer's copies are spectators, and whatever the equation names is added to them. Every structure has that same count, which stay whole on the slab but are arranged anew, and its energy is taken against the layer alone, as its own search arranged it, which needn't be the lowest way. What is added can squeeze the spectators into the rest of a small cell, which can cost more than on a wide face at this coverage. Only a metal atom that is added, bare or in a complex, may bond to spectators, and not if one of its ligands is their like. Any other bond to one counts as another species, and so as another step. Whether such a layer would form, or last at a process's temperature, isn't tested here.", "the_layer_alone_in_rev-vdW-DF2": {"copies_by_their_bonds": {"C to 2 Si": 5, "C to 1 W": 3, "C to 1 Si and 1 W": 3, "C to 1 Si": 1}, "it_rebuilds_the_face": "It moves atoms of the slab by up to about 1.7 Å."}, "known_errors": ["Against 9 binding energies of H, O and small molecules on Ru, Rh and Ir, derived from measurements, the mean absolute error was 0.33 eV (29% of the mean size) in rev-vdW-DF2, 0.49 (43%) in r²SCAN+rVV10, 0.33 (29%) in optB88-vdW and 0.29 (25%) in RPBE. In rev-vdW-DF2, all of them were too strong. RPBE's error is mostly that of NH₃ and two alkanes, which it binds too weakly or not at all. In rev-vdW-DF2, 7 differences between them of over 0.2 eV (0.61 on average) were 25% off, and 100% had the right sign. So rev-vdW-DF2 missed our pass mark (0.2 eV and 25%, with differences under 50% off and 85% right in sign). Trends between faces are barely tested. No measured case had a halogen, a precursor or a large ligand, or was on Mo or a compound.", "That check is of clean faces. Among spectators only two values were checked, water's binding among O on Ru and CO's barrier to burning among O on Rh (with 0.44 of a layer, against the measured 0.5), and the mean absolute error was 0.18 eV (20% of the mean size) in rev-vdW-DF2, 0.33 (37%) in r²SCAN+rVV10, 0.18 (21%) in optB88-vdW and 0.27 (30%) in RPBE. These are too few for a pass.", "A lower arrangement may exist. A fragment that is no step's reactant has seldom had such a start.", "Of 161 random states and tops on covered faces, a search twice as long from another seed found one lower by over 0.1 eV for 29 (18%), by 1.12 eV at most, and only a higher one for 25. It found one for 1 of the 2 that had none.", "In 14 random cases with no spin in the narrower cells, VASP's r²SCAN+rVV10 gave the saddles' heights over their two ends within 0.008 eV of this program's on average (1.0% of their mean size), and 0.04 eV at worst."], "search": "The learned potential PET-MAD relaxed 112 starts, and then 64 changes to the lowest. The starts brought the free molecule down onto the layer or into a hole in it, or took its poses from the clean face, so a lower form may lie behind a barrier. Some were set aside, as two spectators came within bonding distance (28 starts); one of the slab's atoms left its site (19 starts); a spectator rose out of contact with the slab (1 start). Another learned potential relaxed the lowest again. DFT relaxed 3 of the proposed structures.", "reaction": "Si2H6(g) → Si2H6*", "its_energy_eV": {"covered": {"rev-vdW-DF2": -0.41, "r²SCAN+rVV10": -0.43, "optB88-vdW": -0.53, "RPBE": 0.55, "range": "1.08 eV, 225% of their mean size (0.12 eV without RPBE)", "signs": "differ, but only by RPBE's"}, "clean": {"rev-vdW-DF2": -0.39, "r²SCAN+rVV10": -0.38, "optB88-vdW": -0.46, "RPBE": 0.2}}, "rise_from_the_clean_face_eV": {"rev-vdW-DF2": -0.02, "r²SCAN+rVV10": -0.05, "optB88-vdW": -0.07, "RPBE": 0.34, "range": "0.41 eV, 342% of their mean size (0.05 eV without RPBE)", "signs": "differ, but only by RPBE's"}, "in_rev-vdW-DF2": {"bonded": "no bond to the slab", "bonded_on_the_clean_face": "no bond to the slab", "bonds_to_the_slab_Å": "none, and the nearest contact is 2.48 Å", "own_bonds_Å": {"Si1–H2": 1.5, "Si1–H3": 1.52, "Si1–H4": 1.49, "Si1–Si5": 2.35, "Si5–H6": 1.49, "Si5–H7": 1.49, "Si5–H8": 1.49}, "bader_charge_e": 0.09, "bader_charges_e": {"Si1": 1.81, "H2": -0.64, "H3": -0.64, "H4": -0.62, "Si5": 2.08, "H6": -0.64, "H7": -0.63, "H8": -0.63}, "work_function_eV": {"the_layer_alone": 6.08, "with_it": 5.74}, "wavenumbers_cm-1": "42 60 72 99 104 132 309 399 410 428 618 623 806 885 903 912 918 925 1958 2136 2159 2174 2178 2190", "to_the_nearest_spectators_Å": ["H8–O(l) 3.03", "H2–C(l) 3.09", "H2–O(l) 3.10"], "structure_Å": "Si1 0.00 0.00 2.87; H2 1.47 0.03 2.59; H3 -0.66 -0.04 1.50; H4 -0.33 -1.29 3.53; Si5 -0.67 1.85 4.15; H6 -0.15 1.63 5.53; H7 -2.16 1.94 4.19; H8 -0.09 3.10 3.60; O(l) 0.77 5.20 1.59; C(l) 3.49 -1.32 0.67; O(l) 3.92 1.62 1.55"}, "doubts": ["Some of these results are doubtful; see the notes after them."], "notes_on_the_results": {"doubts": ["Si2H6*, with the layer, moves an atom of the slab by about 1.63 Å, so it doesn't simply lie on the face as that was cut.", "In rev-vdW-DF2 1 of 3 starts of Si2H6* didn't stay as they were. The lowest of those moved an atom of the surface by 2.7 Å, 0.37 eV below the given state, which may be short-lived.", "The layer itself may not last. In rev-vdW-DF2 a structure of it in which one of the slab's atoms left its site lay 1.03 eV lower, and was set aside."]}, "run_times": ["a search for a fragment's layers with the learned potential PET-MAD (140 atoms): 8,206 s on 16 vCPUs (AMD EPYC).", "anneals by molecular dynamics, and relaxations with a learned potential, and not DFT (108 atoms): 87 s on one shared H100.", "relaxations with a learned potential, and not DFT, 2 runs (108 to 116 atoms): 2 s each on one shared H100.", "rev-vdW-DF2 relaxation of a slab in our DFT code, 8 runs (108 to 116 atoms): 153 to 1,184 s each on 16 vCPUs (AMD EPYC, Intel Xeon).", "rev-vdW-DF2 single point on a slab in our DFT code, with a search for lower electronic states, 6 runs (108 to 116 atoms): 22 to 473 s each on 16 vCPUs (AMD EPYC, Intel Xeon).", "a search for a fragment's poses with the learned potential PET-MAD (92 atoms): 310 s on 16 vCPUs (AMD EPYC).", "a search for a fragment's poses among spectators with the learned potential PET-MAD (116 atoms): 1,053 s on 16 vCPUs (AMD EPYC).", "r²SCAN+rVV10 single point on a slab in our DFT code, with a search for lower electronic states, 3 runs (108 to 116 atoms): 159 to 367 s each on 16 vCPUs (AMD EPYC, Intel Xeon).", "optB88-vdW single point on a slab in our DFT code, with a search for lower electronic states, 3 runs (108 to 116 atoms): 53 to 106 s each on 16 vCPUs (AMD EPYC, Intel Xeon).", "RPBE single point on a slab in our DFT code, with a search for lower electronic states, 3 runs (108 to 116 atoms): 67 to 84 s each on 16 vCPUs (Intel Xeon).", "rev-vdW-DF2 force constants of an adsorbate by finite differences in our DFT code, 2 runs (116 atoms): 472 to 828 s each on 16 vCPUs (Intel Xeon)."]}